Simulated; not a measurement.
{"formula": "Rh2Si", "space_group": "Pnma", "property": "relaxed structure and ground state", "method": {"name": "OFR2", "program": "VASP 6.6.1", "in_general": "The crystal is relaxed with density functional theory in VASP, a plane-wave PAW code, using OFR2, a meta-GGA functional that takes the density's Laplacian in place of the orbitals' kinetic energy, with spin. DFT starts from a learned potential's guess (PET-MAD or PET-OMat) where that lies near the starting structure, and from the starting structure too where the guess goes far. A few collinear magnetic orders are tried wherever a moment survives, and the relaxation keeps the starting symmetry unless such an order lowers it. All this is at 0 K, for perfectly ordered crystals, without zero-point energy, spin–orbit coupling, a Hubbard U or long-range dispersion forces. VASP gives the energies, forces and stresses, and our own optimiser moves the atoms and the cell, with the stress corrected for the finite cutoff. In our tests 14 of 17 magnets with up to four atoms gave a result, for 4 to 38 core-hours each, and most larger ones hadn't after three hours on 16 CPUs. Its stress missed its energy's slope by enough to move the volumes of elemental H, Mn and Fe by 4 to 5%, and its forces on Zr were noisy by up to 0.08 eV/Å. Two elements that it doesn't take here converged in it to energies that seem too low by over 0.1 eV per atom, and a compound could do the same.", "caveats": ["In our tests this functional took one or more elements, which it isn't run on, to energies that seem too low by over 0.1 eV per atom. A compound could do the same."]}, "values": {"volume_Å3_per_atom": 13.03, "density_g_per_cm3": 9.94, "formation_energy_eV_per_atom": -0.693, "band_gap_eV": 0.0, "magnetic_order": "none"}, "structure": {"cell": {"a": 5.408, "b": 3.918, "c": 7.377}, "sites": [["Rh", "4c", 0.027, 0.25, 0.1981], ["Rh", "4c", 0.1597, 0.25, 0.5699], ["Si", "4c", 0.2206, 0.25, 0.8942]], "relaxed_in": "OFR2", "starting_structure": "a calculated one from the Materials Project", "before_relaxation": {"space_group": "Pnma", "cell": {"a": 5.457, "b": 3.926, "c": 7.376}, "sites": [["Rh", "4c", 0.027, 0.25, 0.1964], ["Rh", "4c", 0.159, 0.25, 0.5699], ["Si", "4c", 0.2232, 0.25, 0.8937]]}}, "notes_on_the_results": {"notes": ["Relaxed Rh₂Si: space group Pnma, 12 atoms in the primitive cell, 13.03 Å³ per atom, 9.94 g/cm³", "Neighbours: Rh1 has 5 Si (3 at 2.47 and 2 at 2.79 Å) and 8 Rh at 2.76 to 2.83 Å. Rh2 has 5 Si (4 at 2.39 to 2.44 and 1 at 3.05 Å) and 8 Rh at 2.76 to 2.83 Å. Si has 10 Rh (7 at 2.39 to 2.47 and 3 at 2.79 to 3.05 Å). The shortest Si–Si distance is 3.44 Å.", "Formation energy: −0.693 eV per atom, from fcc Rh (space group Fm-3m) and Si (space group Fd-3m).", "Magnetism: no moments. No lower state came from starting with parallel or opposed spins.", "Band gap (OFR2): none, so it is a metal. The density of states at the Fermi level, averaged over about 0.1 eV, is 0.78 per eV per atom."]}, "run_times": {"this_calculation": ["VASP, OFR2 single point, 2 runs (12 atoms, light settings): 3.5 min (36 k-points, spin-polarised) and 3.7 min (144 k-points) on 4 vCPUs (AMD EPYC).", "VASP, OFR2 single point, 7 runs (12 atoms): from 1.9 min (144 k-points, spin-polarised, light settings) to 3.2 min (280 k-points) on 16 vCPUs, summing to 18 min.", "The learned potential PET-OMat, finite-difference Hessian to precondition DFT's relaxation (12 atoms): 9 s on 4 vCPUs (Intel Xeon).", "VASP, OFR2 relaxation (12 atoms, 120 k-points, 5 steps): 4.3 min on 16 vCPUs (Intel Xeon).", "VASP, OFR2 single point with band energies (12 atoms, 280 k-points, bands at 148 k-points): 6.1 min on 16 vCPUs (AMD EPYC).", "Together these used 8.1 vCPU-hours."]}}